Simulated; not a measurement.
{"formula": "MgZn3Se4", "space_group": "P-43m", "property": "point defect", "of": {"defect": "Se vacancy"}, "method": {"name": "HSE06 supercell at one k-point, with the atoms relaxed from where r²SCAN left them after a search in PBEsol, and corrected for its size, with r²SCAN's changes of energy in a larger supercell of 96 atoms", "program": "VASP 6.6.1, with our DFT code for the band gap and the permittivities, and pydefect 0.10.1 for the correction", "known_error": "Seven anion vacancies' levels were 0.5 eV from measured ones on average; those tests had no larger supercell and no relaxation in the hybrid."}, "notes": ["Only the nearest neighbours are listed, so longer bonds may be left out.", "The remaining notes are on the crystal's structure and ground state.", "The gap in r²SCAN is typically 20 to 30% too narrow, by our tests."], "caution": "Some of these results are doubtful; see the notes after them.", "structure": {"cell": {"a": 5.738}, "sites": [["Mg", "1a", 0, 0, 0], ["Zn", "3c", 0, 0.5, 0.5], ["Se", "4e", 0.2562, 0.2562, 0.2562]], "relaxed_in": "r²SCAN", "starting_structure": "an ordered model of a disordered alloy, made by putting other elements into a structure from the Materials Project or the Crystallography Open Database and relaxing it with the learned potential PET-OMat"}, "values": {"host_band_gap_eV": 2.63, "stable_charges": [2, 0], "transition_levels": [{"charges": "+2/0", "above_valence_band_eV": 1.59, "below_conduction_band_eV": 1.04}]}, "ground_state": {"method": "r²SCAN", "program": "our DFT code", "energy_above_hull_meV_per_atom": 14, "magnetic_order": "none"}, "notes_on_the_results": {"notes": ["Charges from +2 to −4 were calculated, in a supercell of 48 atoms whose images lie 9.9 Å apart. There, at one mean-value k-point, away from Γ, VASP relaxed 19 defect structures with PBEsol, and then, with r²SCAN, the best at each charge that the defect held. A relaxation stops, often at its first step in the second functional, once it is predicted to gain under 4 meV more in the first or 8 meV in the second, and that gain is counted. One that runs out of steps may have up to 50 meV left. The size correction (after Kumagai and Oba) uses a static permittivity of 8.8.", "VASP then relaxed the perfect cell and eight of the defect's structures in HSE06, on the same lattice. The perfect cell's atoms moved by up to 0.01 Å, which gained 0.00 eV, and the defect's structures were given the same moves beforehand. The valence-band top is the perfect cell's highest level, moved by r²SCAN's step from its k-point to the true top, and the gap of 2.6 eV is HSE06's by our DFT code.", "With r²SCAN, VASP also relaxed the states that are stable or nearly so in a larger supercell, of 96 atoms whose images lie 14.1 Å apart, and corrected them likewise. That changed their energies by −0.01 eV at +2, −0.07 eV at +1, −0.07 eV at 0, −0.04 eV at −1 and +0.03 eV at −2. HSE06 wasn't run in that cell, and its energies at those charges are given the same changes.", "As the Fermi level rises through the gap, the defect's charge goes from +2 to 0. (+2/0) lies 1.59 eV above the valence-band top and 1.04 eV below the conduction-band bottom. It takes more than one electron at once (negative U), and there the charge +1 lies 0.33 eV higher. No negative state was found to be stable in the gap (though the crossing (0/−1) lies only 0.14 eV inside the conduction band).", "Counting from the valence-band top, the study from r²SCAN's energies, in the same gap, has (+2/0) at 1.52 eV.", "At a charge of +2, its 3 nearest Zn (at first 2.47 Å away) move about 0.6 Å outwards, and its nearest Mg (at first 2.54 Å away) moves about 0.5 Å outwards. At a charge of 0, its 3 nearest Zn (at first 2.47 Å away) move by up to 0.6 Å outwards and 0.6 Å inwards, and its nearest Mg (at first 2.54 Å away) moves about 0.35 Å inwards.", "At a charge of −2 it can rearrange, but the best such structure that was found misses being stable by 0.32 eV where it comes nearest: one Zn atom nearby moves 1.0 Å towards the site, and then has 1 Zn at 2.46 Å and 2 Se at 2.61 Å, while 2 other Zn atoms move 0.7 to 0.8 Å.", "The defect's own relaxation in HSE06 gained 0.01 eV at +2, 0.01 eV at +1, 0.01 eV at 0, 0.01 eV at −1, 0.02 eV at −2, 0.01 eV at −3 and 0.03 eV at −4.", "The following capture's numbers are only for information, and aren't settled, since one of its two states isn't counted as stable. At a charge of +1 the defect can capture an electron from the conduction-band bottom, which frees 1.37 eV. The atoms then move, by 11.7 amu^½ Å in mass-weighted distance, and give 1.24 eV to phonons, so the emission peaks at 0.14 eV. Of that relaxation, 0.11 eV is the correction for the cell's size, mostly for the ions' polarisation beyond it. The motion and its forces are only those within the cell. By the forces that set off that motion, the phonons' mean energy is 14 meV, and so the Huang–Rhys factor is 89. That makes the band 0.31 eV wide at half its height in the cold, and 0.60 eV at 300 K. The two states' parabolas cross 0.00 eV up, which is the classical barrier to capture without light. Any error in HSE06's gap passes into these energies. This capture is at the level (+1/0), 1.26 eV above the valence-band top and 1.37 eV below the conduction-band bottom. That isn't among the levels above, since the state at a charge of +1 misses being stable by 0.33 eV where it comes nearest. In that state, with one unpaired electron and 37% of the atoms' spin on one Mg and two Zn, its 3 nearest Zn (at first 2.47 Å away) move by 0.2 to 0.4 Å outwards, and its nearest Mg (at first 2.54 Å away) moves about 0.3 Å inwards.", "HSE06 often makes so wide a gap too narrow, by a few tenths of an eV or, in the widest, by over 2 eV, so levels may lie further from one edge or both than is given, and one just inside the true gap may be missed.", "Another form of this crystal is 2 meV per atom lower, so this one may be unstable to a distortion that this supercell can't hold."]}, "run_times": {"this_property": ["Our DFT code, r²SCAN single point (8 atoms, 54 k-points): 3 s on 4 vCPUs (AMD EPYC 9R45).", "Our DFT code, HSE06 single point (8 atoms, 54 k-points): 18 s on 16 vCPUs (AMD EPYC).", "Our DFT code, r²SCAN single point with band energies (8 atoms, 5×5×5 k-mesh, bands at 4 k-points): 8 s on 4 vCPUs (AMD EPYC).", "Our DFT code, r²SCAN DFPT Γ-point phonons, permittivity and Born charges with their ground state (8 atoms, 5×5×5 k-mesh, further k-points of its own for the field's response): 76 s on 4 vCPUs (Intel Xeon 6975P-C).", "pydefect, finite-size charge corrections, 37 runs: 2 to 4 s each on 4 vCPUs (AMD EPYC), summing to 83 s.", "Its runs, timed or not, include those on the perfect crystal, and the semilocal search for the defect's structures."]}}